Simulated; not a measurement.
{"formula": "K3Ce3PuO8", "space_group": "R-3m", "property": "relaxed structure and formation energy", "method": {"name": "r²SCAN+U (U = 1 eV on Ce and 1 eV on Pu)", "program": "dft", "known_error": "On 18 oxides and halides of Np and Pu in our tests, each left out of the fit of its elements' energies, it missed measured formation enthalpies by 0.04 eV per atom on average, but, partly against estimated enthalpies, it put some halides 0.05 to 0.27 too low."}, "notes": ["A learned potential took the relaxation's first steps, and DFT finished it. No distortion of lower symmetry was looked for, except any that an order of spins or orbitals brings, so the crystal may be unstable against one.", "The values with spin–orbit coupling rest on a further run, with no atom moved and the spins started along c. All the others leave it out.", "The hull is built from a list of measured and predicted phases of these elements, in the same method. Most of those were relaxed by a learned potential and then loosely by DFT, which in a few left the potential's cell as it was.", "The energies of the metals with a U, and of O₂, F₂ and Cl₂, each have a shift that is fitted to measured formation enthalpies.", "The density takes Pu's mass number as 244.", "A label such as O1 counts that element's sites, in the structure's order.", "The formation energy is relative to bcc K, Ce's fitted energy, Pu's fitted energy and O₂'s fitted energy.", "Our list of phases has no other structure of this formula, so none was compared.", "The moments on plutonium are the spins alone, without the orbital moment, which opposes the spin and is usually as large or larger. The real moments on plutonium, and their order, may be quite different, or they may vanish.", "Plutonium has no stable isotope, so this crystal is radioactive.", "Its gap is called direct or indirect in the zone of the magnetic cell, which is twice as large as the crystal's primitive cell and folds its bands.", "The formation energy isn't corrected for spin–orbit coupling.", "In our tests on UO₂, CeO₂ and CeF₃, the gap in r²SCAN+U was about 1 to 3 eV too narrow (against the measured gaps in Chen and Kaltsoyannis, J. Phys. Chem. C 126, 11426, 2022; Lukens et al., Chemical Science, 2023; and Itoh et al., Journal of Luminescence, 2009).", "r²SCAN+U can choose the wrong magnetic order, or give one to a crystal that really has none."], "caution": "Some of these results are doubtful; see the notes after them.", "values": {"formation_energy_eV_per_atom": -3.065, "energy_above_hull_meV_per_atom": 40, "band_gap_eV": 0.17, "gap_is_direct": false, "least_direct_gap_eV": 0.2, "density_g_per_cm3": 5.3, "volume_Å3_per_atom": 19.01, "magnetic_order": "antiferromagnetic", "kind_of_order_is_decided_in_this_method": true, "net_moment_μB_per_formula_unit": 0.0, "band_gap_with_spin_orbit_eV": 0.18, "dimensions_of_bonding": 3, "is_polar": false, "nearest_neighbours_Å": {"Pu–O": 2.26, "Ce–O": 2.41, "K–O": 2.86}, "neighbours": {"K": "6 O (2 at 2.86 and 4 at 2.87 Å) [KO₆ octahedron, angles 73 to 107°]", "Ce": "6 O (2 at 2.41 and 4 at 2.43 Å) [CeO₆ octahedron, angles 75 to 105°]", "Pu": "6 O at 2.26 Å [PuO₆ octahedron, angles 82 to 98°]", "O1": "3 Ce at 2.41 Å and 3 K at 2.86 Å", "O2": "1 Pu at 2.26 Å, 2 Ce at 2.43 Å and 2 K at 2.87 Å"}, "shortest_distances_of_other_pairs_Å": {"K–K": 3.63, "Ce–Ce": 3.63, "Ce–Pu": 3.63, "K–Ce": 3.76, "K–Pu": 3.76}, "lowest_mixture_of_other_formulas": [{"formula": "KCeO2", "space_group": "R-3m", "share_of_atoms": 0.8, "formation_energy_eV_per_atom": -2.978, "structure_is_by_analogy": true}, {"formula": "PuO2", "space_group": "Fm-3m", "share_of_atoms": 0.2, "formation_energy_eV_per_atom": -3.613, "structure_is_from": "the Materials Project"}], "energy_above_that_mixture_meV_per_atom": 40}, "structure": {"cell": {"a": 7.259, "c": 18.745}, "sites": [["K", "9d", 0.5, 0, 0.5], ["Ce", "9e", 0.5, 0, 0], ["Pu", "3a", 0, 0, 0], ["O", "6c", 0, 0, 0.2701], ["O", "18h", 0.1567, 0.8433, 0.0589]], "relaxed_in": "r²SCAN+U (U = 1 eV on Ce and 1 eV on Pu)", "before_relaxation": {"source": "a calculated one from the Alexandria database", "space_group": "R-3m", "cell": {"a": 7.211, "c": 18.982}, "sites": [["K", "9d", 0.5, 0, 0.5], ["Ce", "9e", 0.5, 0, 0], ["Pu", "3a", 0, 0, 0], ["O", "6c", 0, 0, 0.2705], ["O", "18h", 0.1634, 0.8366, 0.0581]]}}, "notes_on_the_results": {"notes": ["Through its 6 O, Ce shares edges with 4 Ce and 2 Pu. Through its 6 O, Pu shares edges with 6 Ce. That count leaves out K.", "An order of the f orbitals shifts atoms by up to 0.01 Å, which is averaged out in the structure that is given.", "Occupations of the f shells' natural orbitals, out of 1 for each spin, with U = 1 eV on Ce and 1 eV on Pu: Ce, majority 0.97, 0.05, 0.03 × 2, 0.01 × 3 and minority 0.04, 0.02 × 2, 0.01 × 3, 0.00; Pu, majority 0.99 × 4, 0.20, 0.14 × 2 and minority 0.14, 0.09 × 2, 0.05, 0.04 × 2, 0.00. These 5f orbitals are found without spin–orbit coupling, which would mix them, so the real states are combinations of them.", "The electrons with a U may settle in several states, and this is the lowest that a search found in this cell. The orbitals with a U have less symmetry than the starting structure, and the atoms were free to follow. The moment on Ce is the spin alone, without the orbital moment, which opposes the spin and is usually larger.", "Spin–orbit coupling changes the gap by at most a third, and on average narrows the direct gaps by under a third of the least one, so the bands are taken not to be inverted by it."]}, "run_times": {"relaxation_and_ground_state": ["The learned potential PET-OMat, first guess at the structure, which DFT may not use (15 atoms): 5 s on 4 vCPUs (AMD EPYC).", "r²SCAN+U single point, 5 runs (15 atoms, spin-polarised): from 1.9 min (50 k-points) to 5.2 min (5×5×5 k-mesh) on 4 vCPUs (Intel Xeon), summing to 16 min.", "r²SCAN+U single point, 13 runs (spin-polarised): from 42 s (15 atoms, 4×4×4 k-mesh, light settings) to 13 min (30 atoms, 75 k-points) on 16 vCPUs (Intel Xeon), summing to 39 min.", "r²SCAN+U search for the lowest filling of the orbitals, 2 runs (spin-polarised, light settings): 2.3 min (30 atoms, 4 k-points) and 6.2 min (15 atoms, 2×2×2 k-mesh) on 4 vCPUs (Intel Xeon).", "r²SCAN+U relaxation, 3 runs (spin-polarised): from 3.2 min (15 atoms, 72 k-points, 5 steps) to 62 min (30 atoms, 75 k-points, 5 steps) on 16 vCPUs (Intel Xeon), summing to 74 min.", "r²SCAN+U single point, with its SCF unconverged (30 atoms, 75 k-points, spin-polarised): 4.0 min on 16 vCPUs (Intel Xeon).", "r²SCAN+U relaxation, with its SCF unconverged (30 atoms, 75 k-points, spin-polarised): 7.7 min on 16 vCPUs (Intel Xeon).", "r²SCAN+U single point with band energies, 3 runs (30 atoms, spin-polarised): from 2.0 min (24 k-points, bands at 10 k-points) to 3.9 min (75 k-points, bands at 82 k-points) on 16 vCPUs (Intel Xeon), summing to 8.6 min.", "r²SCAN+U+SOC single point with band energies (30 atoms, 24 k-points, bands at 10 k-points): 22 min on 16 vCPUs (Intel Xeon).", "r²SCAN+U+SOC single point with band energies (30 atoms, 24 k-points, with a search for the band edges over many further k-points): 86 min on 32 vCPUs (Intel Xeon).", "Together these used 89 vCPU-hours."]}}